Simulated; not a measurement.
{"formula": "CaYCuZn", "space_group": "F-43m", "property": "plasma frequency and Fermi velocity", "method": {"name": "r²SCAN", "program": "The DFT code and BoltzTraP2 26.3.1", "known_error": "In our tests on 28 metals, its plasma frequencies missed the measured ones by 13% in the median and were mostly too high, most of all in the magnets Fe and FeSn, at 1.7 and 2.6 times the measured."}, "notes": ["BoltzTraP2 interpolated the bands from 511 irreducible k-points. The sums over the Fermi surface are at 300 K, without spin–orbit coupling. The plasma frequency is Drude's, unscreened. All electrons are taken to have one mean free path λ, which isn't calculated. Correlations that make electrons heavier are left out."], "values": {"plasma_frequency_eV": 4.77, "rms_fermi_velocity_1e5_m_per_s": 5.58, "resistivity_times_mean_free_path_1e-16_ohm_m2": 12.9}, "structure": {"cell": {"a": 7.071}, "sites": [["Ca", "4a", 0, 0, 0], ["Y", "4b", 0.5, 0.5, 0.5], ["Cu", "4c", 0.25, 0.25, 0.25], ["Zn", "4d", 0.75, 0.75, 0.75]], "relaxed_in": "r²SCAN", "starting_structure": "a calculated one from the Alexandria database"}, "ground_state": {"method": "r²SCAN", "program": "dft", "energy_above_hull_meV_per_atom": 73, "magnetic_order": "none"}, "notes_on_the_results": {"notes": ["On their own k-mesh, these sums have 0.62 states per eV and atom at the Fermi level."]}, "run_times": {"this_property": ["r²SCAN single point with band energies, 7 runs (4 atoms, 8×8×8 k-mesh): from 9 s (bands at 84 k-points) to 37 s (bands at 320 k-points) on 4 vCPUs (Intel Xeon), summing to 2.5 min.", "BoltzTraP2, band interpolation and Boltzmann transport, 4 runs (4 atoms, 3 bands): from 10 s (45 irreducible k-points) to 15 s (511 irreducible k-points) on 4 vCPUs (Intel Xeon), summing to 48 s.", "Together these used 13 vCPU-minutes."]}}